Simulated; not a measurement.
{"material": "amorphous SiO₂/largely crystalline HfO₂ with an oxide layer of 75% Cs and 25% Pb", "family": "dipole layers between amorphous silica and largely crystalline hafnia", "design": {"dopant": "Cs", "codopant": "Pb", "share": 25}, "added_cations_1e14_per_cm2": {"Cs": 5.44, "Pb": 1.81}, "method": "Learned potentials made this structure. NEP89 quenched the two films, and PET-MAD relaxed them, and then, with every mass set to 25 u, melted the middle of the stack at 5000 K, held it at 3200 K for 4.5 ps, cooled it to 1400 K in 9 ps and then to 100 K, and relaxed it. r²SCAN at 500 eV (PAW, Γ point, dipole correction) then relaxed it for up to 12 steps, towards 0.12 eV/Å. Atoms tagged 0 stayed where the potentials put them, and those tagged 2 moved as one body. The undoped stacks' and crystalline oxides' values were calculated beforehand in the DFT code, with the same PAW files. A threshold shift is the vacuum step of a blank, which is the same stack with a layer of HfO₂, less this stack's.", "check_against_measurements": "This method missed its check: for six elements, differences between mean shifts were 0.32 V off, where 0.25 was allowed and predicting no change gives 0.44. That supports a large change's direction, and not its size. The other quantities are unchecked. No measured shift was compared for Cs. No measured shift was compared for Pb.", "limits": "There is no silicon channel, gate metal or fixed charge, and the layer was put at the interface by hand. The potentials have no explicit long-range electrostatics. PET-MAD's energies favour large dipoles more than r²SCAN's do, so it probably exaggerates differences between layers. The slab's free faces can set its gap. The melt's height is fixed by an assumed volume for each oxide, which the added thickness mostly repeats.", "note": "This is one small glass. Its step scatters from glass to glass by 0.6 to 1.2 V, depending on the layer, so only the mean of many is a prediction. A state's shares are as the DFT code divides it among the atoms, and another division would give other shares.", "zero_of_the_shifts": "The blank only adds HfO₂ to HfO₂, which should shift nothing, yet its vacuum step lies 0.26 ± 0.05 V from that of the stack with no layer, for an unknown cause. So the zero of these shifts is unsure by about that much, and those from the blank were mostly more negative than the measured ones.", "threshold_shift_of_all_cells_V": {"mean": -2.036, "standard_error": 0.105, "cells": 127, "mean_from_the_stack_with_no_layer": -1.767}, "r2SCAN": {"vacuum_step_hafnia_less_silica_eV": 0.088, "slab_gap_eV": 3.832, "highest_filled_state_shares": {"O": 0.88, "Si": 0.0, "Hf": 0.04, "Cs": 0.01, "Pb": 0.06}, "lowest_empty_state_shares": {"O": 0.67, "Si": 0.27, "Hf": 0.0, "Cs": 0.04, "Pb": 0.02}, "threshold_shift_V": -2.091, "largest_force_left_eV_per_angstrom": 0.106, "dopants": {"Cs": {"effective_coordination_number": 6.16, "oxygen_bond_angstrom": 3.066, "share_of_its_oxygens_on_Si": 0.7, "share_of_its_oxygens_on_Hf": 0.4}, "Pb": {"effective_coordination_number": 3.83, "oxygen_bond_angstrom": 2.33, "share_of_its_oxygens_on_Si": 0.14, "share_of_its_oxygens_on_Hf": 0.86}}, "Si_O_Si_bridges": 45, "oxygens_on_one_Si": 6, "O_O_bonds": 0}, "structure_from_the_learned_potentials": {"cell_angstrom": [10.5, 10.5, 31.0], "elements": "O O Si O Si Si Si O O O O Si O O O O O O O Si O Si O Si O Si Si O O Si O Si O O O O O Si O O Si O Si Si O O Si O O O O Si Si O O O Si O Si O O O O O O O O Si O Si Si O Hf O O Hf O Hf O O Hf O Hf O O O O O Hf Hf O O Hf O O O O Hf O O Hf O O O O O O O Hf Hf O O O O Hf O Hf O Hf Hf O O Hf Hf Hf O O Hf O O Hf O Hf O O O O Hf O Hf O O O O Cs O Cs Cs O Cs Cs O Pb O Pb O Cs", "tags": "0111000110110110100101010110110110111100010001011111101100011000100111012211111112222121122112112121121111221221212222211222112122222111221121211111111111111", "positions_angstrom": [[1.367, 3.552, 9.318], [1.295, 4.974, 11.739], [6.885, 4.856, 9.864], [4.462, 4.02, 12.302], [2.68, 0.043, 7.523], [1.785, 3.06, 7.821], [7.221, 2.867, 6.206], [4.71, 9.336, 13.356], [8.698, 8.786, 11.093], [1.906, 1.447, 7.754], [6.155, 9.835, 11.445], [3.885, 8.139, 12.578], [5.672, 4.278, 8.91], [1.113, 10.236, 17.702], [4.482, 6.668, 12.773], [3.459, 10.0, 8.869], [3.162, 2.72, 14.174], [0.466, 3.497, 6.896], [2.461, 7.602, 8.848], [3.141, 2.038, 15.679], [6.526, 1.433, 5.805], [0.963, 8.434, 13.671], [8.234, 2.994, 7.559], [7.637, 9.993, 10.808], [9.153, 5.465, 6.829], [5.451, 5.346, 12.481], [8.14, 1.133, 13.231], [6.089, 9.77, 7.039], [8.269, 0.76, 11.58], [5.409, 0.138, 12.642], [8.081, 5.749, 9.147], [10.318, 8.683, 10.982], [10.186, 2.995, 11.223], [5.876, 3.805, 6.419], [2.396, 0.603, 15.51], [0.075, 7.082, 10.968], [6.117, 5.716, 11.017], [1.18, 3.528, 10.927], [10.291, 7.312, 8.142], [7.688, 7.738, 7.617], [4.943, 3.433, 7.73], [8.933, 0.363, 14.316], [8.811, 6.591, 7.95], [9.366, 3.856, 6.676], [3.839, 0.305, 6.375], [3.694, 8.461, 11.015], [5.399, 0.698, 6.771], [2.31, 2.627, 11.63], [9.235, 5.153, 12.331], [6.423, 5.242, 13.697], [0.409, 9.27, 12.386], [0.106, 5.998, 12.154], [8.815, 3.626, 11.838], [5.242, 8.067, 8.829], [7.676, 3.69, 10.692], [2.462, 2.984, 16.821], [3.756, 8.474, 9.4], [8.5, 3.417, 5.287], [6.584, 8.789, 8.206], [4.342, 1.272, 12.245], [0.29, 6.89, 13.545], [1.533, 9.385, 7.226], [3.312, 3.668, 7.52], [7.314, 9.8, 9.255], [6.506, 0.848, 13.576], [0.505, 9.265, 9.619], [5.182, 1.82, 7.962], [1.776, 9.786, 16.309], [8.354, 2.773, 13.134], [3.606, 2.68, 12.597], [1.046, 8.33, 8.405], [0.746, 9.057, 15.139], [8.384, 9.548, 24.179], [4.886, 0.483, 25.706], [1.367, 6.19, 18.442], [1.28, 10.476, 19.981], [1.42, 9.299, 21.96], [3.966, 2.685, 18.339], [6.729, 3.75, 20.062], [6.14, 9.141, 19.83], [1.35, 5.245, 20.369], [10.131, 5.416, 23.897], [1.379, 4.296, 24.183], [3.134, 0.16, 23.894], [3.132, 5.407, 23.888], [10.455, 8.941, 19.814], [10.134, 0.165, 23.886], [4.84, 4.033, 21.998], [5.14, 5.227, 20.424], [6.633, 6.883, 25.279], [1.381, 0.482, 25.707], [1.397, 6.738, 21.787], [4.694, 0.001, 20.198], [1.379, 2.924, 25.657], [4.602, 1.962, 16.356], [10.37, 1.291, 19.808], [4.878, 2.925, 25.661], [8.416, 4.979, 20.009], [3.131, 2.881, 23.701], [8.378, 8.821, 21.971], [6.727, 2.583, 21.671], [8.38, 5.735, 25.713], [3.004, 1.171, 19.688], [1.436, 3.993, 22.071], [10.218, 3.894, 20.058], [2.767, 3.658, 19.907], [10.132, 8.138, 23.7], [6.632, 8.136, 23.696], [6.507, 8.1, 21.497], [10.133, 6.886, 25.285], [4.882, 5.734, 25.702], [4.817, 9.348, 22.046], [10.134, 2.889, 23.699], [5.408, 1.296, 18.826], [3.133, 6.88, 25.276], [3.132, 8.133, 23.692], [10.134, 1.632, 25.281], [6.634, 0.164, 23.889], [6.633, 1.63, 25.284], [2.996, 2.55, 21.578], [8.392, 4.021, 22.057], [8.384, 0.482, 25.707], [1.382, 9.547, 24.178], [3.133, 1.63, 25.285], [10.26, 8.045, 21.567], [2.929, 8.683, 16.493], [8.382, 8.177, 25.652], [3.158, 7.803, 21.62], [4.882, 8.175, 25.65], [8.384, 2.924, 25.654], [4.882, 4.292, 24.182], [6.633, 5.411, 23.891], [8.383, 4.299, 24.184], [3.272, 6.168, 20.279], [4.95, 6.817, 21.864], [3.165, 8.999, 19.899], [1.385, 8.176, 25.651], [4.884, 9.546, 24.178], [4.908, 1.512, 21.564], [10.102, 2.45, 21.491], [1.385, 5.734, 25.708], [1.398, 1.387, 21.757], [6.628, 2.885, 23.704], [8.667, 5.269, 18.097], [8.249, 0.038, 18.707], [6.9, 6.379, 20.383], [2.731, 5.572, 15.154], [7.798, 7.775, 13.859], [9.81, 6.428, 20.415], [6.89, 3.845, 16.04], [10.27, 2.704, 17.258], [8.296, 1.457, 21.5], [9.948, 7.184, 18.04], [4.796, 4.466, 18.487], [3.407, 7.267, 18.185], [2.511, 8.117, 13.403], [5.598, 9.88, 16.284]]}, "structure_after_r2SCAN": {"cell_angstrom": [10.5, 10.5, 31.0], "elements": "O O Si O Si Si Si O O O O Si O O O O O O O Si O Si O Si O Si Si O O Si O Si O O O O O Si O O Si O Si Si O O Si O O O O Si Si O O O Si O Si O O O O O O O O Si O Si Si O Hf O O Hf O Hf O O Hf O Hf O O O O O Hf Hf O O Hf O O O O Hf O O Hf O O O O O O O Hf Hf O O O O Hf O Hf O Hf Hf O O Hf Hf Hf O O Hf O O Hf O Hf O O O O Hf O Hf O O O O Cs O Cs Cs O Cs Cs O Pb O Pb O Cs", "tags": "0111000110110110100101010110110110111100010001011111101100011000100111012211111112222121122112112121121111221221212222211222112122222111221121211111111111111", "positions_angstrom": [[1.367, 3.552, 9.318], [1.322, 4.772, 11.751], [6.933, 4.782, 9.84], [4.454, 3.87, 12.173], [2.68, 0.043, 7.523], [1.785, 3.06, 7.821], [7.221, 2.867, 6.206], [4.622, 9.248, 13.315], [8.73, 8.548, 10.962], [1.906, 1.447, 7.754], [6.274, 9.499, 11.519], [3.879, 8.001, 12.542], [5.672, 4.278, 8.91], [1.452, 9.778, 17.507], [4.541, 6.554, 12.694], [3.459, 10.0, 8.869], [3.302, 2.296, 13.964], [0.466, 3.497, 6.896], [2.461, 7.602, 8.848], [3.305, 1.506, 15.418], [6.526, 1.433, 5.805], [0.941, 8.184, 13.586], [8.234, 2.994, 7.559], [7.693, 9.789, 10.808], [9.153, 5.465, 6.829], [5.444, 5.179, 12.457], [8.172, 1.002, 13.197], [6.089, 9.77, 7.039], [8.347, 0.534, 11.58], [5.469, -0.06, 12.578], [8.081, 5.749, 9.147], [10.351, 8.536, 10.933], [10.236, 2.78, 11.187], [5.876, 3.805, 6.419], [2.533, 0.094, 15.199], [0.198, 6.943, 10.869], [6.222, 5.573, 11.058], [1.221, 3.354, 10.911], [10.291, 7.312, 8.142], [7.688, 7.738, 7.617], [4.943, 3.433, 7.73], [9.021, 0.395, 14.342], [8.811, 6.591, 7.95], [9.366, 3.856, 6.676], [3.839, 0.305, 6.375], [3.705, 8.418, 10.995], [5.399, 0.698, 6.771], [2.388, 2.412, 11.479], [9.238, 5.0, 12.122], [6.344, 5.003, 13.716], [0.37, 9.096, 12.361], [0.126, 5.828, 12.034], [8.84, 3.452, 11.697], [5.242, 8.067, 8.829], [7.742, 3.532, 10.509], [2.651, 2.417, 16.587], [3.756, 8.474, 9.4], [8.5, 3.417, 5.287], [6.584, 8.789, 8.206], [4.554, 1.113, 11.942], [0.233, 6.671, 13.44], [1.533, 9.385, 7.226], [3.312, 3.668, 7.52], [7.314, 9.8, 9.255], [6.559, 0.652, 13.519], [0.505, 9.265, 9.619], [5.182, 1.82, 7.962], [1.977, 9.3, 16.085], [8.303, 2.644, 12.983], [3.723, 2.439, 12.405], [1.046, 8.33, 8.405], [0.73, 8.732, 15.067], [8.65, 8.806, 23.813], [5.152, -0.258, 25.34], [1.622, 5.515, 18.069], [1.532, 9.827, 19.678], [1.693, 8.582, 21.606], [4.195, 2.031, 18.043], [6.994, 3.071, 19.695], [6.399, 8.444, 19.457], [1.624, 4.533, 19.993], [10.398, 4.674, 23.531], [1.646, 3.555, 23.817], [3.4, -0.582, 23.528], [3.399, 4.665, 23.522], [10.75, 8.255, 19.45], [10.4, -0.577, 23.52], [5.105, 3.324, 21.628], [5.42, 4.547, 20.084], [6.9, 6.141, 24.913], [1.648, -0.26, 25.341], [1.659, 6.029, 21.391], [4.962, -0.694, 19.867], [1.646, 2.182, 25.291], [4.774, 1.346, 16.039], [10.606, 0.624, 19.482], [5.145, 2.184, 25.295], [8.682, 4.28, 19.646], [3.398, 2.14, 23.335], [8.647, 8.11, 21.595], [6.981, 1.884, 21.304], [8.647, 4.994, 25.347], [3.28, 0.496, 19.422], [1.701, 3.288, 21.704], [10.485, 3.221, 19.696], [3.021, 2.97, 19.568], [10.399, 7.397, 23.334], [6.899, 7.395, 23.33], [6.78, 7.4, 21.128], [10.4, 6.144, 24.919], [5.15, 4.992, 25.336], [5.076, 8.63, 21.675], [10.4, 2.147, 23.333], [5.648, 0.617, 18.481], [3.4, 6.139, 24.91], [3.4, 7.391, 23.326], [10.401, 0.89, 24.915], [6.901, -0.578, 23.523], [6.9, 0.888, 24.918], [3.249, 1.836, 21.244], [8.667, 3.313, 21.678], [8.651, -0.26, 25.341], [1.649, 8.805, 23.812], [3.4, 0.888, 24.919], [10.529, 7.346, 21.203], [3.055, 8.117, 16.136], [8.649, 7.436, 25.286], [3.419, 7.1, 21.255], [5.149, 7.433, 25.284], [8.652, 2.182, 25.288], [5.149, 3.551, 23.816], [6.9, 4.67, 23.525], [8.65, 3.557, 23.818], [3.55, 5.494, 19.884], [5.216, 6.114, 21.492], [3.426, 8.309, 19.525], [1.652, 7.434, 25.285], [5.151, 8.805, 23.812], [5.193, 0.799, 21.238], [10.342, 1.77, 21.143], [1.652, 4.993, 25.342], [1.639, 0.69, 21.433], [6.894, 2.143, 23.338], [8.924, 4.592, 17.732], [8.54, -0.641, 18.341], [7.186, 5.691, 20.033], [2.577, 5.064, 14.95], [7.812, 7.385, 13.803], [10.049, 5.767, 20.02], [7.02, 3.324, 15.871], [10.419, 2.0, 16.817], [8.54, 0.758, 21.132], [10.194, 6.511, 17.729], [5.039, 3.794, 18.15], [3.638, 6.629, 17.847], [2.464, 7.844, 13.256], [5.755, 9.279, 16.165]]}, "run_times": ["melt and quench of 2 cells with the learned potential PET-MAD, 64 runs (157 atoms): 2,016 to 4,639 s each on 4 vCPUs (AMD EPYC, Intel Xeon).", "r²SCAN relaxation, 127 runs (157 atoms): 111 to 1,214 s each on 16 vCPUs (AMD EPYC, Intel Xeon).", "HSE06 single point, 4 runs (157 atoms): 427 to 659 s each on 16 vCPUs (AMD EPYC)."]}